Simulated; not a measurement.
{"formula": "GdAlO3", "space_group": "R-3c", "property": "phonon spectrum", "method": {"name": "harmonic phonons by finite displacements in r²SCAN", "program": "The DFT code for the forces and phonopy 4.13 for the interpolation, with our own scripts for the force constants and sums", "known_error": "In our tests of r²SCAN on magnetic insulators, mostly with a U, the highest optical frequency at Γ, without any longitudinal shift, was typically 1% from the measured one and at worst 35% (17 crystals), and the entropy, which lacks the spins' part, up to 22% too low (4)."}, "notes": ["The force constants are from frozen waves at 6 distinct wavevectors, on a superlattice that is at least 10 Å across.", "The LO–TO splitting is from Born charges and ε∞ found by perturbation theory with PBEsol, on the crystal as relaxed in PBEsol, so the longitudinal modes and the highest frequency are less sure than the rest.", "The sums over the modes are given whether or not the crystal survives to each temperature, and leave out anharmonicity, thermal expansion and the spins' part.", "An instability between the calculated wavevectors could be missed, as could a weak one to a uniform strain.", "The Debye temperature is that of a Debye spectrum with the same mean frequency, and can lie far from the usual one, which rests on the sound waves.", "The dispersion's lines are in the reciprocal axes of the conventional cell, and run from Γ up to the wave that doubles the primitive cell. A point with * is interpolated, which is least sure for the lowest branches, and can make a real mode imaginary. At ζ = 0 the longitudinal modes have their shift for that direction.", "Wavevectors q are in the reciprocal axes of the conventional cell.", "The remaining notes are on the crystal's structure and ground state.", "The gap in r²SCAN is typically 20 to 30% too narrow, by our tests.", "r²SCAN can choose the wrong magnetic order, or give one to a crystal that really has none."], "structure": {"cell": {"a": 5.29, "c": 12.74}, "sites": [["Gd", "6a", 0, 0, 0.25], ["Al", "6b", 0, 0, 0], ["O", "18e", 0.4347, 0, 0.25]], "relaxed_in": "r²SCAN", "starting_structure": "a calculated one from the Open Quantum Materials Database"}, "values": {"has_imaginary_modes": false, "highest_frequency_cm-1": 776, "optical_frequencies_at_gamma_cm-1": [39, 39, 102, 109, 185, 185, 189, 189, 317, 317, 333, 428, 450, 450, 462, 463, 496, 496, 500, 500, 511, 535, 535, 639, 690, 690, 775], "frequencies_at_zone_boundary_cm-1": {"q = (0, 1/2, 1)": [58, 83, 98, 113, 128, 140, 203, 230, 241, 296, 305, 360, 362, 367, 381, 406, 406, 435, 437, 457, 506, 541, 554, 578, 641, 645, 672, 676, 686, 741], "q = (1/2, 0, 1/2)": [80, 80, 102, 102, 122, 122, 181, 181, 217, 217, 316, 316, 361, 361, 403, 403, 450, 450, 474, 474, 494, 494, 585, 585, 608, 608, 621, 621, 771, 771], "q = (0, 0, 3/2)": [108, 108, 108, 108, 114, 114, 225, 225, 225, 225, 360, 360, 400, 400, 409, 409, 409, 409, 503, 503, 503, 503, 555, 555, 610, 610, 610, 610, 760, 760]}, "dispersion_cm-1": {"(ζ, 0, 0)": {"ζ = 0": [0, 0, 0, 39, 39, 102, 109, 185, 185, 189, 255, 317, 320, 333, 428, 450, 461, 463, 496, 496, 497, 500, 511, 535, 535, 635, 639, 690, 751, 775], "ζ = 3/4*": [88, 91, 98, 115, 130, 131, 208, 218, 229, 242, 285, 343, 361, 380, 395, 426, 444, 444, 453, 497, 500, 500, 547, 596, 599, 602, 619, 667, 745, 762], "ζ = 3/2": [58, 83, 98, 113, 128, 140, 203, 230, 241, 296, 305, 360, 362, 367, 381, 406, 406, 435, 437, 457, 506, 541, 554, 578, 641, 645, 672, 676, 686, 741]}, "(ζ, ζ, 0)": {"ζ = 0": [0, 0, 0, 39, 39, 102, 109, 185, 185, 189, 255, 317, 320, 333, 428, 450, 461, 463, 496, 496, 497, 500, 511, 535, 535, 635, 639, 690, 751, 775], "ζ = 1/3*": [75, 79, 97, 98, 131, 136, 201, 233, 235, 268, 319, 325, 335, 360, 382, 416, 429, 440, 465, 476, 493, 514, 558, 598, 616, 623, 639, 656, 749, 750], "ζ = 1/2": [58, 83, 98, 113, 128, 140, 203, 230, 241, 296, 305, 360, 362, 367, 381, 406, 406, 435, 437, 457, 506, 541, 554, 578, 641, 645, 672, 676, 686, 741]}, "(0, 0, ζ)": {"ζ = 0": [0, 0, 0, 39, 39, 102, 185, 185, 189, 189, 248, 317, 317, 333, 450, 450, 461, 463, 496, 496, 500, 500, 511, 535, 535, 550, 690, 690, 721, 775], "ζ = 3/4": [71, 71, 98, 102, 102, 115, 199, 199, 211, 211, 270, 345, 345, 353, 423, 462, 465, 465, 471, 471, 524, 528, 528, 537, 537, 562, 669, 669, 744, 772], "ζ = 3/2": [108, 108, 108, 108, 114, 114, 225, 225, 225, 225, 360, 360, 400, 400, 409, 409, 409, 409, 503, 503, 503, 503, 555, 555, 610, 610, 610, 610, 760, 760]}}, "density_of_states": {"bin_width_cm-1": 40, "percent_of_modes": [0, 4, 12, 5, 3, 7, 3, 4, 6, 6, 7, 9, 7, 4, 5, 7, 5, 0, 4, 2]}, "mean_frequency_cm-1": 388, "mean_frequency_by_element_cm-1": {"Gd": 126, "Al": 443, "O": 457}, "debye_temperature_of_the_mean_frequency_K": 744, "widest_gap_cm-1": 0, "zero_point_energy_meV_per_atom": 72.1, "vibrational_free_energy_meV_per_atom": {"50 K": 72, "100 K": 70, "200 K": 62, "298 K": 47, "600 K": -34, "1000 K": -197}, "vibrational_entropy_J_per_K_mol_atoms": {"50 K": 1.3, "100 K": 4.6, "200 K": 11.6, "298 K": 18.1, "600 K": 32.7, "1000 K": 44.8}, "isochoric_heat_capacity_J_per_K_mol_atoms": {"50 K": 2.9, "100 K": 6.9, "200 K": 13.9, "298 K": 18.3, "600 K": 22.9, "1000 K": 24.1}, "isochoric_specific_heat_at_298_K_J_per_g_K": 0.393, "mean_on_site_force_constant_N_per_m": {"Gd": 209, "Al": 338, "O": 227}, "rms_displacement_along_one_axis_at_298_K_Å": {"Gd": 0.069, "Al": 0.055, "O": 0.078}, "rms_displacement_along_one_axis_at_0_K_Å": {"Gd": 0.032, "Al": 0.04, "O": 0.054}, "rms_displacement_by_axis_at_298_K_Å": {"Gd": {"c": 0.078, "perpendicular to c": 0.065}, "Al": {"c": 0.055, "perpendicular to c": 0.055}, "O": {"c": 0.084, "perpendicular to c": 0.074}}}, "ground_state": {"method": "r²SCAN", "program": "dft", "energy_above_hull_meV_per_atom": 10, "magnetic_order": "antiferromagnetic"}, "notes_on_the_results": {"notes": ["The optical frequencies at Γ are without the shift of the longitudinal modes, which takes none above the highest.", "The zone's boundary is listed only where a wave doubles the cell. The softest mode there has 84% of its kinetic energy on Gd and 16% on O.", "The spectrum has no gap wider than 6 cm⁻¹.", "The forces are those of its calculated antiferromagnetic order at 0 K.", "The remaining notes are on the crystal's structure and ground state.", "The crystal lies 10 meV per atom above another structure of this formula, a measured one (COD 2014561) in space group Pnma."]}, "run_times": {"this_property": ["r²SCAN single point (10 atoms, 256 k-points, spin-polarised): 20 s on 4 vCPUs (Intel Xeon).", "r²SCAN single point, 40 runs (spin-polarised): from 11 s (10 atoms, 256 k-points) to 71 s (40 atoms, 64 k-points) on 16 vCPUs (AMD EPYC), summing to 23 min.", "PBEsol single point, 2 runs (10 atoms, spin-polarised): 8 s (108 k-points) and 11 s (7×7×7 k-mesh) on 4 vCPUs (AMD EPYC).", "PBEsol relaxation (10 atoms, 108 k-points, spin-polarised, 6 steps): 10 s on 4 vCPUs (AMD EPYC).", "PBEsol single point with band energies, 2 runs (10 atoms, 7×7×7 k-mesh, spin-polarised): 16 s (bands at 19 k-points) and 24 s (bands at 66 k-points) on 4 vCPUs (AMD EPYC).", "PBEsol DFPT permittivity and Born charges with their ground state (10 atoms, 108 k-points, 144-point k-mesh for the field's response in a reduced basis, 480-point k-mesh for the sum of the electric susceptibility, spin-polarised): 73 s on 16 vCPUs (AMD EPYC).", "phonopy, phonon spectrum and thermal properties from given force constants (10 atoms): 2 s on 4 vCPUs (Intel Xeon).", "phonopy, phonon density of states from given force constants (10 atoms): 2 s on 4 vCPUs (Intel Xeon).", "phonopy, phonon dispersion from given force constants (10 atoms): 1 s on 4 vCPUs (Intel Xeon).", "Together these used 6.6 vCPU-hours."]}}